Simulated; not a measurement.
{"what": "the O 1s, Zr 3d and Hf 4f XPS lines at a defect", "defect": "interstitial H", "place": "1.4 Å into the amorphous SiO₂ from interface 2, orthorhombic Hf₀.₅Zr₀.₅O₂(100) over amorphous SiO₂", "stack": "orthorhombic Hf₀.₅Zr₀.₅O₂(100) on amorphous SiO₂", "series": ["XPS lines: interstitial H in a stack of orthorhombic Hf₀.₅Zr₀.₅O₂(100) on amorphous SiO₂, by its depth at interface 2, orthorhombic Hf₀.₅Zr₀.₅O₂(100) over amorphous SiO₂"], "model": "The clean cell has 261 atoms and is 11.3 × 11.3 Å in the plane. It repeats 13 Å of orthorhombic Hf₀.₅Zr₀.₅O₂ and 13 Å of amorphous SiO₂, with no vacuum. The periodic stack has 13 Å of orthorhombic Hf₀.₅Zr₀.₅O₂(100), at its own lattice, and 13 Å of amorphous SiO₂, with two abrupt interfaces and no hydrogen. The crystal's longest axis is normal to the interfaces, so it is polarised along them, and not across them. The glass was melted and quenched between the crystal's faces, with springs to keep the crystal whole, on the learned potential NEP89, and then annealed on the learned potential PET-MAD, while a restraint kept the layers from polarising along the normal. This one was chosen from 8 that r²SCAN relaxed, by their energies, gaps, built-in fields and odd coordinations. It was made with Hf, of which Zr then replaced half, in an ordered pattern. r²SCAN aged it by keeping whichever of 252 local disturbances lowered it, and relaxed its atoms and its period. It is one model of many possible local structures.", "method": "XPS binding energies by ΔSCF in VASP 6.6.1, with plane waves to 420 eV and PAW potentials, in the screened hybrid HSE06, the meta-GGA r²SCAN and the GGA PBEsol, each self-consistent. A binding energy is the total energy with one core electron taken from one atom, less the ground state's, with the atoms held. The valence electrons relax about the hole. The hole is spherical and has no spin, and the other core electrons are frozen, so there are no multiplets, spin–orbit splittings, satellites or widths. The structures were relaxed beforehand in our DFT code's HSE06. The runs have the one k-point (¼, ¼, ¼). The electron leaves the cell, and the hole's periodic images are removed by this study's own solution of Komsa and Pasquarello's model, with the layers' calculated optical permittivities. That leaves a lone hole at its nearest interface, with the thick layer on each side going on for ever, and with any layer of under 8.5 Å between them as it is. No layer has free carriers. The defect has the lowest form that a search found near its site, from starts that were built by rule or proposed by learned potentials. It's named as it was built, and its bonds show what it became. Only a few of the added and near atoms have a hole. Most near ones were picked for a bond to an added atom or for the largest change of their potential in our DFT code, so they aren't typical. Each charge has the spin that a search for lower electronic states found in our DFT code, and keeps it with the hole. Of the charges that stayed at the defect, those given are up to three that HSE06 has lowest as the Fermi level crosses the gap of orthorhombic Hf₀.₅Zr₀.₅O₂, with the one at its top, and the neutral one of a bare O vacancy. None under −4 was tried, and those over +4 only for some impurities and added protons. The defect's own images are removed by that model too, with static permittivities, and its cell is lined up with the clean stack at the far atoms. The PAW files are H, Hf_sv_GW, O, Si_GW and Zr_sv. VASP's warning from BRMIX comes once, as a charged cell's run starts from neutral atoms' densities, and is harmless there. Where mixing didn't settle, a run went on by direct minimisation, and any error from FEXCP is that first try's.", "known_errors": "Against measurements, this study's HSE06 values (r²SCAN's at metals) were off on average by 0.32 eV (28.4%) in 55 shifts of atoms at interfaces or defects (with the right sign in 50 of the 51 of 0.3 eV or more), 0.33 eV (12.1%) in 16 shifts between layers (with the right sign in 16 of the 16 of 0.3 eV or more) and 0.42 eV (42% of a typical shift of 1 eV) in 38 lines counted from another element's or from a metal's Fermi level. Our marks are 25% with nine right signs in ten for each of the first two groups, and 0.5 eV for the third. By those, the first misses. Without GeO₂'s values, whose miss led us to change Ge's PAW file, the first group was 0.29 eV (26.6%) off, and the first misses. 49 more measured values have no calculated one. A measured peak's assignment to a bonding is itself often inferred, and some were measured on another shell, as Ga's and Ge's 3d. Of the shifts in the first two groups, O's 12 were 0.50 eV (32.1%) off. As a test of the frozen core, HSE06's shifts between gas molecules were set against all-electron ΔSCF in PySCF: O 1s was, on average over 15 shifts, 0.02 eV (1%) off; Zr 3d was, in one shift, 0.09 eV (4%) too large; Hf 4f was, on average over 3 shifts, 0.29 eV (21%) too large. In r²SCAN, a cell of twice the area moved six shifts in three clean stacks by up to 0.04 eV (4% of a shift of 1 eV), and a 4 × 4 mesh of k-points by up to 0.01. A shift between two layers includes this model's interface dipole. Its error can only be judged from the band offsets, which have the functional's own error too. Over this study's defects the size checks average 0.02, 0.03 and 0.07 eV at charges 0, ±1 and ±2 (about 9, 3 and 6% of the initial-state changes), though far-reaching forms have none. At ±3 and ±4, where few have one, the correction for the defect's images averages 0.4 eV (25%). No higher charge has one, so those are the least sure. ", "conventions": "A shift is positive where the binding energy is higher, and counts from a layer's mean line in the clean stack: O 1s, Zr 3d and Hf 4f from that of the orthorhombic Hf₀.₅Zr₀.₅O₂. A mean line is that of the layer's regular inner atoms, with their mean initial state and the mean screening of up to three of them. A shift's initial-state part is that of the core's Kohn–Sham level in the ground state, and its final-state part is the rest, which comes from how the hole is screened. Each binding energy is calculated as a difference from the same line in a gas, and put on an absolute scale by the measured O 1s at 539.9 eV in H₂O (as given in Huang, J. Chem. Theory Comput., 20, 7990, 2024). A shift uses no measured value. The valence edge of orthorhombic Hf₀.₅Zr₀.₅O₂ is its bulk's, at the layer's middle in the clean stack, in each functional's own bands, and a crystal's includes spin–orbit coupling. Its distance from this cell's last filled level is our DFT code's, with r²SCAN's for PBEsol. A measurement from the Fermi level is higher by that level's height over the edge. An IAO charge is an atom's charge in our DFT code's intrinsic atomic orbitals, in HSE06, without the hole. Atoms keep their numbers in the clean stack. A depth counts from the plane that divides two layers, which an interface's own atoms can lie on either side of. Interface 1 is orthorhombic Hf₀.₅Zr₀.₅O₂(100) under amorphous SiO₂. Interface 2 is orthorhombic Hf₀.₅Zr₀.₅O₂(100) over amorphous SiO₂. Added atoms follow the last. A change is an atom's binding energy with the defect, less its own in the clean stack. Places in Å count from the defect's centre, with z across the layers. A size check is what a cell of twice the area, relaxed again, would add to a line's initial-state part, going by the potential at that atom in our DFT code's HSE06. The values don't include it.", "mean_lines_of_the_clean_stack": [{"line": "Hf 4f", "layer": "orthorhombic Hf₀.₅Zr₀.₅O₂", "inner_atoms": 15, "of_which_a_hole_counts_in_the_mean": 3, "shift_eV": "the zero", "Hf 4f binding energy from the valence edge of orthorhombic Hf₀.₅Zr₀.₅O₂, less that of gaseous HfF₄ from the vacuum, eV": {"HSE06": -11.66, "r²SCAN": -10.88, "PBEsol": -10.62}, "standard_deviation_of_their_initial_state_shifts_in_PBEsol_eV": 0.1, "slope_of_the_layer's_initial_state_shifts_along_z_in_PBEsol_eV_per_nm": 0.14, "part of the line that is screening by the other layers, in the continuum model, eV": 0.06}, {"line": "Zr 3d", "layer": "orthorhombic Hf₀.₅Zr₀.₅O₂", "inner_atoms": 15, "of_which_a_hole_counts_in_the_mean": 3, "shift_eV": "the zero", "Zr 3d binding energy from the valence edge of orthorhombic Hf₀.₅Zr₀.₅O₂, less that of gaseous ZrF₄ from the vacuum, eV": {"HSE06": -11.93, "r²SCAN": -11.14, "PBEsol": -10.85}, "standard_deviation_of_their_initial_state_shifts_in_PBEsol_eV": 0.07, "slope_of_the_layer's_initial_state_shifts_along_z_in_PBEsol_eV_per_nm": 0.14, "part of the line that is screening by the other layers, in the continuum model, eV": 0.05}, {"line": "O 1s", "layer": "orthorhombic Hf₀.₅Zr₀.₅O₂", "inner_atoms": 46, "of_which_a_hole_counts_in_the_mean": 3, "shift_eV": "the zero", "O 1s binding energy from the valence edge of orthorhombic Hf₀.₅Zr₀.₅O₂, eV": {"HSE06": 527.29, "r²SCAN": 527.99, "PBEsol": 528.4}, "standard_deviation_of_their_initial_state_shifts_in_PBEsol_eV": 0.2, "slope_of_the_layer's_initial_state_shifts_along_z_in_PBEsol_eV_per_nm": 0.14, "part of the line that is screening by the other layers, in the continuum model, eV": 0.05}, {"line": "O 1s", "layer": "amorphous SiO₂", "inner_atoms": 40, "of_which_a_hole_counts_in_the_mean": 3, "shift_eV": {"HSE06": 1.84, "r²SCAN": 1.93, "PBEsol": 1.84}, "O 1s binding energy from the valence edge of orthorhombic Hf₀.₅Zr₀.₅O₂, eV": {"HSE06": 529.13, "r²SCAN": 529.92, "PBEsol": 530.24}, "standard_deviation_of_their_initial_state_shifts_in_PBEsol_eV": 0.16, "slope_of_the_layer's_initial_state_shifts_along_z_in_PBEsol_eV_per_nm": -0.28, "part of the line that is screening by the other layers, in the continuum model, eV": -0.11}], "the_same_atoms_in_the_clean_stack": [{"atom": "O208", "place": "0.9 Å into the amorphous SiO₂ from interface 2", "bonds_angstrom": {"Si151": 1.604, "Zr4": 2.041}, "bond_angles_degrees": [103], "iao_charge": -0.87, "O 1s shift, eV": {"HSE06": -0.44, "r²SCAN": -0.39, "PBEsol": -0.38}, "parts_of_PBEsol's_shift_eV": {"initial_state": -1.04, "final_state": 0.66}}, {"atom": "Zr4", "place": "1.0 Å into the orthorhombic Hf₀.₅Zr₀.₅O₂ from interface 2", "bonds_angstrom": {"O122": 2.019, "O208": 2.041, "O200": 2.179, "O109": 2.202, "O113": 2.235, "O143": 2.251, "O248": 2.327}, "iao_charge": 1.66, "Zr 3d shift, eV": {"HSE06": 0.02, "r²SCAN": 0.02, "PBEsol": 0.03}, "parts_of_PBEsol's_shift_eV": {"initial_state": -0.1, "final_state": 0.13}}, {"atom": "Hf8", "place": "1.4 Å into the orthorhombic Hf₀.₅Zr₀.₅O₂ from interface 2", "bonds_angstrom": {"O136": 1.942, "O122": 2.081, "O111": 2.14, "O93": 2.161, "O261": 2.249, "O227": 2.276, "O110": 2.306}, "iao_charge": 1.54, "Hf 4f shift, eV": {"HSE06": -0.05, "r²SCAN": -0.03, "PBEsol": -0.03}, "parts_of_PBEsol's_shift_eV": {"initial_state": -0.14, "final_state": 0.11}}], "with_the_defect": [{"charge": "+1", "net_spin_moment_mu_B": 0, "Fermi levels at which our DFT code's HSE06 has it lowest of the charges that stayed at the defect, in eV over the valence edge of orthorhombic Hf₀.₅Zr₀.₅O₂ where that layer comes nearest, in a gap of 5.57 eV": [0.0, 4.66], "place": "1.4 Å into the amorphous SiO₂ from interface 2", "new_bonds_angstrom": {"O208–H262": 0.96}, "atoms_with_a_hole": [{"atom": "O208", "which": "bonded to the added H", "place": "0.9 Å into the amorphous SiO₂ from interface 2", "bonds_angstrom": {"H262": 0.963, "Si151": 1.67, "Zr4": 2.319}, "bond_angles_degrees": [98, 122, 129], "iao_charge": -0.79, "O 1s shift, eV": {"HSE06": 2.97, "r²SCAN": 2.99, "PBEsol": 2.79}, "parts_of_PBEsol's_shift_eV": {"initial_state": 1.32, "final_state": 1.47}, "change_eV": {"HSE06": 3.41, "r²SCAN": 3.37, "PBEsol": 3.17}, "parts_of_PBEsol's_change_eV": {"initial_state": 2.36, "final_state": 0.81}, "size_check_eV": 0.0}, {"atom": "Zr4", "which": "3.0 Å from the defect's centre", "place": "1.1 Å into the orthorhombic Hf₀.₅Zr₀.₅O₂ from interface 2", "bonds_angstrom": {"O122": 1.999, "O113": 2.107, "O109": 2.113, "O200": 2.159, "O143": 2.226, "O208": 2.319, "O248": 2.332}, "iao_charge": 1.67, "Zr 3d shift, eV": {"HSE06": 0.63, "r²SCAN": 0.59, "PBEsol": 0.56}, "parts_of_PBEsol's_shift_eV": {"initial_state": 0.47, "final_state": 0.09}, "change_eV": {"HSE06": 0.61, "r²SCAN": 0.57, "PBEsol": 0.53}, "parts_of_PBEsol's_change_eV": {"initial_state": 0.56, "final_state": -0.03}, "size_check_eV": 0.0}, {"atom": "Hf8", "which": "3.8 Å from the defect's centre", "place": "1.4 Å into the orthorhombic Hf₀.₅Zr₀.₅O₂ from interface 2", "bonds_angstrom": {"O136": 1.941, "O122": 2.097, "O111": 2.132, "O93": 2.158, "O261": 2.253, "O227": 2.27, "O110": 2.305}, "iao_charge": 1.54, "Hf 4f shift, eV": {"HSE06": 0.16, "r²SCAN": 0.16, "PBEsol": 0.15}, "parts_of_PBEsol's_shift_eV": {"initial_state": 0.05, "final_state": 0.1}, "change_eV": {"HSE06": 0.2, "r²SCAN": 0.19, "PBEsol": 0.17}, "parts_of_PBEsol's_change_eV": {"initial_state": 0.18, "final_state": -0.01}, "size_check_eV": -0.01}], "near_atoms_angstrom": {"H262": [0.0, 0.0, 0.0], "O208": [-0.44, 0.73, 0.46], "O260": [-0.61, -0.65, -1.95], "Si151": [-1.41, 1.83, -0.34], "O133": [1.83, -0.02, -1.87], "O248": [-1.44, -1.47, 1.72], "O188": [1.28, -2.31, 1.16], "Si160": [-2.21, -0.45, -1.87], "O245": [-2.5, 1.01, -1.24], "Si161": [0.78, -0.92, -2.72], "Zr4": [-1.55, 0.73, 2.49], "O198": [-0.58, 2.63, -1.45], "O122": [0.34, 0.55, 3.14], "Si170": [-2.8, -1.34, 0.82], "O142": [-2.74, -1.52, -0.77], "O261": [2.85, -0.01, 1.57], "O143": [-1.94, 2.42, 1.1], "Hf8": [2.03, 1.72, 2.77]}, "PBEsol's initial-state changes of the near atoms' lines, with no hole, eV": {"O208 1s": 2.36, "O260 1s": 0.74, "Si151 2p": 1.05, "O133 1s": 0.46, "O248 1s": 0.37, "O188 1s": 0.26, "Si160 2p": 0.57, "O245 1s": 0.66, "Si161 2p": 0.48, "Zr4 3d": 0.56, "O198 1s": 0.56, "O122 1s": 0.26, "Si170 2p": 0.3, "O142 1s": 0.42, "O261 1s": 0.22, "O143 1s": 0.53}}, {"charge": "−1", "net_spin_moment_mu_B": 0, "Fermi levels at which our DFT code's HSE06 has it lowest of the charges that stayed at the defect, in eV over the valence edge of orthorhombic Hf₀.₅Zr₀.₅O₂ where that layer comes nearest, in a gap of 5.57 eV": [4.67, 5.57], "place": "1.1 Å into the orthorhombic Hf₀.₅Zr₀.₅O₂ from interface 2", "new_bonds_angstrom": {"Zr4–H262": 1.97, "Hf8–H262": 1.97}, "broken_bonds_angstrom": {"Zr2–O99": 2.98, "Hf8–O227": 3.05}, "atoms_with_a_hole": [{"atom": "O208", "which": "2.6 Å from the defect's centre", "place": "0.9 Å into the amorphous SiO₂ from interface 2", "bonds_angstrom": {"Si151": 1.604, "Zr4": 2.056}, "bond_angles_degrees": [103], "iao_charge": -0.88, "O 1s shift, eV": {"HSE06": -0.69, "r²SCAN": -0.62, "PBEsol": -0.59}, "parts_of_PBEsol's_shift_eV": {"initial_state": -1.21, "final_state": 0.62}, "change_eV": {"HSE06": -0.25, "r²SCAN": -0.23, "PBEsol": -0.21}, "parts_of_PBEsol's_change_eV": {"initial_state": -0.17, "final_state": -0.04}, "size_check_eV": 0.02}, {"atom": "Zr4", "which": "bonded to the added H", "place": "1.0 Å into the orthorhombic Hf₀.₅Zr₀.₅O₂ from interface 2", "bonds_angstrom": {"H262": 1.97, "O122": 2.03, "O208": 2.056, "O200": 2.205, "O109": 2.25, "O113": 2.284, "O143": 2.332, "O248": 2.385}, "iao_charge": 1.54, "Zr 3d shift, eV": {"HSE06": -0.72, "r²SCAN": -0.65, "PBEsol": -0.61}, "parts_of_PBEsol's_shift_eV": {"initial_state": -0.61, "final_state": 0.0}, "change_eV": {"HSE06": -0.74, "r²SCAN": -0.67, "PBEsol": -0.65}, "parts_of_PBEsol's_change_eV": {"initial_state": -0.51, "final_state": -0.14}, "size_check_eV": 0.0}, {"atom": "Hf8", "which": "bonded to the added H", "place": "1.4 Å into the orthorhombic Hf₀.₅Zr₀.₅O₂ from interface 2", "bonds_angstrom": {"O136": 1.954, "H262": 1.974, "O122": 2.1, "O93": 2.102, "O261": 2.199, "O111": 2.261, "O110": 2.392}, "iao_charge": 1.47, "Hf 4f shift, eV": {"HSE06": -0.49, "r²SCAN": -0.46, "PBEsol": -0.43}, "parts_of_PBEsol's_shift_eV": {"initial_state": -0.44, "final_state": 0.01}, "change_eV": {"HSE06": -0.44, "r²SCAN": -0.43, "PBEsol": -0.4}, "parts_of_PBEsol's_change_eV": {"initial_state": -0.3, "final_state": -0.1}, "size_check_eV": 0.0}], "near_atoms_angstrom": {"H262": [0.0, 0.0, 0.0], "Zr4": [-1.29, -1.48, -0.13], "Hf8": [1.88, -0.55, 0.24], "O122": [0.49, -2.08, 0.63], "O136": [1.78, 1.08, -0.83], "O109": [-1.85, 0.07, 1.4], "O93": [1.48, 0.71, 1.87], "O143": [-1.97, 0.25, -1.53], "O208": [-0.45, -1.57, -2.01], "Zr3": [0.93, 2.5, 0.16], "O114": [-0.57, 2.24, 1.51], "O216": [-0.82, 2.59, -0.99], "Hf19": [-0.39, 0.74, 2.87], "Hf10": [-2.69, 1.6, -0.17], "Si151": [-1.31, -0.5, -2.84], "O87": [-0.27, -1.37, 3.3], "O261": [2.93, -2.06, -0.97]}, "PBEsol's initial-state changes of the near atoms' lines, with no hole, eV": {"Zr4 3d": -0.51, "Hf8 4f": -0.3, "O122 1s": -0.19, "O136 1s": -0.44, "O109 1s": -0.22, "O93 1s": -0.04, "O143 1s": -0.39, "O208 1s": -0.17, "Zr3 3d": -0.22, "O114 1s": -0.27, "O216 1s": -0.19, "Hf19 4f": -0.19, "Hf10 4f": -0.18, "Si151 2p": -0.28, "O87 1s": -0.15, "O261 1s": -0.21}}], "agreement_of_the_functionals_on_the_changes": {"margin": 0.1, "all methods": {"on_each_atom's_sign": {"agree": 6, "disagree": 0}, "on_each_pair's_order": {"agree": 15, "disagree": 0}}, "r²SCAN against HSE06": {"on_each_atom's_sign": {"agree": 6, "disagree": 0}, "on_each_pair's_order": {"agree": 15, "disagree": 0}, "mean_difference": 0.00167, "mean_absolute_difference_as_percent_of_the_mean_size": 3.4, "mean_absolute_difference_in_changes_between_atoms_as_percent_of_their_mean_size": 3.1}, "PBEsol against HSE06": {"on_each_atom's_sign": {"agree": 6, "disagree": 0}, "on_each_pair's_order": {"agree": 15, "disagree": 0}, "mean_difference": -0.03, "mean_absolute_difference_as_percent_of_the_mean_size": 9.2, "mean_absolute_difference_in_changes_between_atoms_as_percent_of_their_mean_size": 8.5}}, "median minutes for one hole on 32 CPUs, with each functional starting from the last one's orbitals": {"PBEsol": 6.7, "r²SCAN": 7.0, "HSE06": 40.4}, "run_times": ["single points of the ground state in VASP, in PBEsol, then r²SCAN, then HSE06, 3 runs (261 to 262 atoms): 5,159 to 6,824 s each on 32 vCPUs (AMD EPYC).", "single points with a core hole in VASP, in PBEsol, then r²SCAN, then HSE06, 21 runs (261 to 262 atoms): 2,379 to 4,348 s each on 32 vCPUs (AMD EPYC, Intel Xeon)."]}